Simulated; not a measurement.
{"formula": "RbK2TeF", "space_group": "P4/mmm", "property": "orbital make-up of the electronic states", "method": {"name": "r²SCAN+rVV10, with Löwdin's projections of the states", "program": "our DFT code", "known_error": "In our tests on 61 crystals, our DFT code and VASP agreed within 0.05 eV on a centre and 1 point on a share nine times in ten, but another choice of orbitals often changes a share by 10 to 60% of itself, and typically moves a centre by 0.1 eV, or by 0.3 for an early metal's d and 0.7 for a metal's p."}, "notes": ["Our DFT code projects the states on free atoms' orbitals, made orthogonal by Löwdin's method, and our own script averages over energy, so counts and shares are approximate.", "A shell's centre is the mean energy of the middle 80% of its filled states, over all its element's atoms, and its marks are the means around their 10% and 90% points. Its count includes its share of the bonds, so a formally empty shell has one too.", "What a shell has below the lowest energy that is counted, as in the 2s bands of N, O and F, is left out, so its count can be short.", "Energies are from the valence-band top, and states are counted down to −12 eV, or −17 for Rb 4p, K 3p and Te 5s. A shell may have gaps between its marks, so its centre is a mean and needn't be a level. Weight in a distant band can pull a mark far out, and the centre too.", "The shares of the highest filled and the lowest empty state are means over any states that are degenerate with them. Those within 0.3 eV can differ, since a flatter band nearby can outweigh that state.", "These states are calculated without spin–orbit coupling, which would split Rb 4p and Te 5p.", "The remaining notes are on the crystal's structure and ground state.", "The gap in r²SCAN+rVV10 is typically 20 to 30% too narrow, by our tests.", "With spin–orbit coupling a gap in r²SCAN+rVV10 is usually too narrow, so it needn't be nearer the real one than the gap without."], "caution": "Some of these results are doubtful; see the notes after them.", "values": {"filled_shells": {"Rb 4p": {"electrons_per_atom": 6.0, "centre_eV": -10.79, "lower_mark_eV": -10.9, "upper_mark_eV": -10.6}, "K 3p": {"electrons_per_atom": 6.0, "centre_eV": -13.85, "lower_mark_eV": -14.0, "upper_mark_eV": -13.7}, "Te 5s": {"electrons_per_atom": 1.8, "centre_eV": -8.93, "lower_mark_eV": -9.2, "upper_mark_eV": -8.9}, "Te 5p": {"electrons_per_atom": 5.3, "centre_eV": -0.56, "lower_mark_eV": -1.0, "upper_mark_eV": -0.2}, "F 2p": {"electrons_per_atom": 5.8, "centre_eV": -4.22, "lower_mark_eV": -4.4, "upper_mark_eV": -3.9}}, "shares_within_0.3_eV_of_the_valence_band_top_percent": {"Te 5p": 95, "the rest": 5}, "shares_within_0.3_eV_of_the_conduction_band_bottom_percent": {"Te 5s": 17, "Te 5p": 3, "the rest": 80}, "shares_of_the_highest_filled_state_percent": {"Te 5p": 98, "the rest": 2}, "shares_of_the_lowest_empty_state_percent": {"Te 5s": 19, "the rest": 81}}, "structure": {"cell": {"a": 5.275, "c": 5.377}, "sites": [["Rb", "1a", 0, 0, 0], ["K", "2e", 0, 0.5, 0.5], ["Te", "1c", 0.5, 0.5, 0], ["F", "1b", 0, 0, 0.5]], "relaxed_in": "r²SCAN+rVV10", "starting_structure": "a calculated one from the Alexandria database"}, "ground_state": {"method": "r²SCAN+rVV10", "program": "our DFT code", "energy_above_hull_meV_per_atom": 10, "magnetic_order": "none"}, "notes_on_the_results": {"notes": ["The highest energy at which Rb 4p holds most of the states is −10.57 eV, and the next band begins 1.40 eV above that. The highest energy at which K 3p holds most of the states is −13.62 eV, and the next band begins 2.65 eV above that.", "The rest of the states lies in shells that aren't named, such as most elements' outer s, or in no orbital, as between the atoms. At the conduction-band bottom it is so large that the named shells are a poor description. Most metals' empty p shells aren't projected on, so their neighbours' counts and shares take in part of that weight."]}, "run_times": {"this_property": ["Our DFT code, r²SCAN+rVV10 single point with density of states (5 atoms, 5×5×5 k-mesh, 11×11×11 k-mesh for the density of states): 7 s on 16 vCPUs (Intel Xeon)."]}}